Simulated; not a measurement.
{"formula": "C30H36N2O2", "space_group": "P-1", "property": "spin–orbit splittings at the band edges", "method": {"name": "r²SCAN with spin–orbit coupling", "program": "dft", "known_error": "In our tests on 11 semiconductors with no atom heavier than tellurium, r²SCAN's split-off energies were typically 5% under the measured ones (in Carrier and Wei, arXiv:cond-mat/0403409), while its gaps are usually too narrow, and its spin splittings have had only one test against measurement (Sakano et al., arXiv:1205.3005)."}, "notes": ["The bands, and so the gap, were made self-consistent with spin–orbit coupling, with no atom moved.", "The crystal has an inversion, which with time reversal keeps every level twofold, so no band's spins are split.", "Coordinates of k are in the reciprocal axes of the conventional cell.", "The remaining notes are on the crystal's structure and ground state.", "In a crystal of molecules, the gap in r²SCAN+rVV10 was typically 35 to 45% narrower than by G₀W₀ in our tests."], "structure": {"cell": {"a": 5.247, "b": 6.583, "c": 16.885, "alpha": 87.02, "beta": 82.76, "gamma": 89.08}, "sites": [["C", "2i", 0.025, 0.0914, 0.2619], ["C", "2i", 0.0315, 0.8209, 0.0462], ["C", "2i", 0.0496, 0.2755, 0.2179], ["C", "2i", 0.0816, 0.6343, 0.096], ["C", "2i", 0.1307, 0.6694, 0.8336], ["C", "2i", 0.1725, 0.159, 0.9995], ["C", "2i", 0.1728, 0.0439, 0.7442], ["C", "2i", 0.2029, 0.9811, 0.0448], ["C", "2i", 0.1867, 0.2443, 0.6967], ["C", "2i", 0.2741, 0.4081, 0.4132], ["C", "2i", 0.2714, 0.2062, 0.4613], ["C", "2i", 0.3316, 0.8013, 0.8399], ["C", "2i", 0.3506, 0.986, 0.7963], ["C", "2i", 0.4557, 0.3305, 0.6742], ["C", "2i", 0.4572, 0.5308, 0.6245], ["H", "2i", 0.0774, 0.1653, 0.4881], ["H", "2i", 0.0667, 0.3568, 0.7302], ["H", "2i", 0.098, 0.2268, 0.6421], ["H", "2i", 0.1645, 0.0522, 0.3026], ["H", "2i", 0.1477, 0.4001, 0.3666], ["H", "2i", 0.2065, 0.3754, 0.2236], ["H", "2i", 0.1931, 0.5284, 0.4517], ["H", "2i", 0.2997, 0.435, 0.8938], ["H", "2i", 0.3067, 0.282, 1.0011], ["H", "2i", 0.3599, 0.9638, 0.0804], ["H", "2i", 0.3463, 0.0834, 0.4234], ["H", "2i", 0.3925, 0.2111, 0.5094], ["H", "2i", 0.3339, 0.5186, 0.5771], ["H", "2i", 0.372, 0.6516, 0.662], ["H", "2i", 0.424, 0.7818, 0.3595], ["H", "2i", 0.4534, 0.6465, 0.272], ["H", "2i", 0.4733, 0.7565, 0.879], ["H", "2i", 0.5074, 0.0863, 0.8031], ["O", "2i", 0.3002, 0.5929, 0.1125], ["N", "2i", 0.1261, 0.4832, 0.8789]], "relaxed_in": "r²SCAN+rVV10", "starting_structure": "a measured one from the Crystallography Open Database"}, "values": {"r²SCAN_gap_without_the_coupling_eV": 2.61, "r²SCAN_gap_with_the_coupling_eV": 2.61, "valence_top_at": "near k = (0, 0, 0.33)", "conduction_bottom_at": "zone-boundary point k = (0.5, 0, 0.5)", "valence_spin_splitting_meV": 0, "valence_spin_splitting_coefficient_α_eV_Å": 0, "conduction_spin_splitting_meV": 0, "conduction_spin_splitting_coefficient_α_eV_Å": 0}, "ground_state": {"method": "r²SCAN+rVV10", "program": "dft", "energy_above_hull_meV_per_atom": 109, "magnetic_order": "none"}, "notes_on_the_results": {"notes": ["Without the coupling, neither edge is a threefold level that lies clear of the other bands, so no split-off energy is given."]}, "run_times": {"this_property": ["r²SCAN single point, 2 runs (70 atoms): 10 s (70 k-points) and 17 s (24 k-points) on 16 vCPUs.", "r²SCAN single point with band energies, 2 runs (70 atoms, 24 k-points): 12 s (bands at 51 k-points) and 18 s (bands at 82 k-points) on 16 vCPUs (AMD EPYC).", "r²SCAN+SOC single point with band energies (70 atoms, 24 k-points, with a search for the band edges over many further k-points): 17 s on 16 vCPUs (AMD EPYC).", "Together these used 20 vCPU-minutes."]}}